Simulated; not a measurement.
{"formula": "Hf3Zr4TiN8", "space_group": "R-3m", "property": "relaxed structure and formation energy", "method": {"name": "r²SCAN", "program": "dft", "known_error": "On compounds other than oxides and halides in our tests, it missed measured formation enthalpies by 0.06 eV per atom and volumes by 1.6% on average. Its competing phases and elements may have used any of our builds. Put on one zero, their energies agreed within 0.13 meV per atom in nine of ten, but about one magnetic run in fifty ended in another state."}, "notes": ["A learned potential took the relaxation's first steps, and DFT finished it. No distortion of lower symmetry was looked for, except any that an order of spins or orbitals brings, so the crystal may be unstable against one.", "The values with spin–orbit coupling rest on a further run, with no atom moved. All the others leave it out.", "The hull is built from a list of measured and predicted phases of these elements, in the same method. Most of those were relaxed by a learned potential and then loosely by DFT, which in a few left the potential's cell as it was.", "In our tests the cohesive energies of 22 transition metals missed by 0.4 eV per atom on average, and a compound carries its elements' errors in proportion.", "The states at the Fermi level are averaged over about 0.1 eV.", "A label such as Zr1 counts that element's sites, in the structure's order.", "Our list of phases has no other structure of this formula, so none was compared."], "structure": {"cell": {"a": 6.39, "c": 15.741}, "sites": [["Hf", "9d", 0.5, 0, 0.5], ["Zr", "3a", 0, 0, 0], ["Zr", "9e", 0.5, 0, 0], ["Ti", "3b", 0, 0, 0.5], ["N", "6c", 0, 0, 0.2466], ["N", "18h", 0.1653, 0.8347, 0.5794]], "relaxed_in": "r²SCAN", "before_relaxation": {"source": "a calculated one from the Alexandria database", "space_group": "R-3m", "cell": {"a": 6.409, "c": 15.894}, "sites": [["Hf", "9d", 0.5, 0, 0.5], ["Zr", "3a", 0, 0, 0], ["Zr", "9e", 0.5, 0, 0], ["Ti", "3b", 0, 0, 0.5], ["N", "6c", 0, 0, 0.2452], ["N", "18h", 0.1655, 0.8345, 0.5781]]}}, "values": {"formation_energy_eV_per_atom": -1.908, "energy_above_hull_meV_per_atom": 56, "cohesive_energy_eV_per_atom": 7.21, "band_gap_eV": 0.0, "states_at_fermi_level_per_eV_per_atom": 0.34, "unenhanced_sommerfeld_coefficient_mJ_per_K2_per_mol_of_atoms": 0.81, "density_g_per_cm3": 9.49, "volume_Å3_per_atom": 11.6, "magnetic_order": "none", "formation_energy_with_spin_orbit_eV_per_atom": -1.906, "band_gap_with_spin_orbit_eV": 0.0, "states_at_fermi_level_with_spin_orbit_per_eV_per_atom": 0.34, "dimensions_of_bonding": 3, "is_polar": false, "nearest_neighbours_Å": {"Ti–N": 2.22, "Hf–N": 2.23, "Zr–N": 2.29}, "neighbours": {"Hf": "6 N at 2.23 Å, 4 Hf at 3.19 Å, 2 Ti at 3.19 Å and 6 Zr at 3.21 Å [HfN₆ octahedron]", "Zr1": "6 N at 2.31 Å, 6 Zr at 3.19 Å and 6 Hf at 3.21 Å [ZrN₆ octahedron]", "Zr2": "6 N at 2.29 Å, 6 Zr at 3.19 Å, 4 Hf at 3.21 Å and 2 Ti at 3.21 Å [ZrN₆ octahedron]", "Ti": "6 N at 2.22 Å, 6 Hf at 3.19 Å and 6 Zr at 3.21 Å [TiN₆ octahedron]", "N1": "3 Hf at 2.23 Å and 3 Zr at 2.29 Å", "N2": "1 Ti at 2.22 Å, 2 Hf at 2.23 Å and 3 Zr (2 at 2.29 and 1 at 2.31 Å)"}, "lowest_mixture_of_other_formulas": [{"formula": "HfZrN2", "space_group": "P6_3/mmc", "share_of_atoms": 0.75, "formation_energy_eV_per_atom": -1.97, "structure_is_from": "Alexandria"}, {"formula": "TiN", "space_group": "Fm-3m", "share_of_atoms": 0.125, "formation_energy_eV_per_atom": -1.943, "structure_is_from": "the Materials Project"}, {"formula": "ZrN", "space_group": "P6_3/mmc", "share_of_atoms": 0.125, "formation_energy_eV_per_atom": -1.953, "structure_is_from": "our own calculations"}], "energy_above_that_mixture_meV_per_atom": 56}, "notes_on_the_results": {"notes": ["Through its 6 N, Hf shares edges with 4 Hf, 6 Zr and 2 Ti, and corners with 6 Zr. Through its 6 N, Zr1 shares edges with 6 Hf and 6 Zr, and corners with 6 Ti. Through its 6 N, Zr2 shares edges with 4 Hf, 6 Zr and 2 Ti, and corners with 6 Hf. Through its 6 N, Ti shares edges with 6 Hf and 6 Zr, and corners with 6 Zr.", "The formation energy is relative to hcp Hf, ω-Zr (lower in r²SCAN than its usual form), ω-Ti (lower in r²SCAN than its usual form) and N₂ molecules.", "The ZrN in the mixture lies 16 meV per atom below a measured form, which is in space group Fm-3m (COD 1538058).", "No lower state came from starting with parallel or opposed spins. The first, coarse run had moments, which died in the relaxation."]}, "run_times": {"relaxation_and_ground_state": ["The learned potential PET-MAD, first guess at the structure, which DFT may not use (16 atoms): 17 s on 4 vCPUs (AMD EPYC).", "r²SCAN single point, 5 runs (16 atoms): from 15 s to 30 s (both of those: 6×6×6 k-mesh, spin-polarised, light settings) on 4 vCPUs, summing to 1.9 min.", "r²SCAN single point, 4 runs: from 13 s (16 atoms, 11×11×11 k-mesh) to 31 s (32 atoms, 108 k-points, spin-polarised, light settings) on 16 vCPUs (AMD EPYC), summing to 85 s.", "r²SCAN relaxation, 3 runs (16 atoms): from 19 s (6×6×6 k-mesh, spin-polarised, 5 steps) to 29 s (11×11×11 k-mesh, 4 steps) on 16 vCPUs, summing to 67 s.", "r²SCAN single point with band energies (16 atoms, 6×6×6 k-mesh, bands at 162 k-points): 16 s on 16 vCPUs (AMD EPYC).", "r²SCAN single point with density of states (16 atoms, 5×5×5 k-mesh, 10×10×10 k-mesh for the density of states): 14 s on 16 vCPUs (AMD EPYC).", "r²SCAN+SOC single point with density of states (16 atoms, 5×5×5 k-mesh, 10×10×10 k-mesh for the density of states): 36 s on 16 vCPUs (AMD EPYC).", "Together these used 67 vCPU-minutes."]}}